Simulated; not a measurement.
{"formula": "Y3In5S12", "space_group": "P2_1/m", "property": "band gap under pressure", "method": {"name": "r²SCAN, from cells of slightly less and more volume with the shape and atoms relaxed, at 0 K", "program": "dft", "known_error": "In our tests of r²SCAN on nine mostly stiff crystals without moments, the gap's dE/d ln V was on average 1.0 eV from the measured one and its dE/dP 7 meV per GPa, though a soft crystal's error per GPa can be many times that."}, "notes": ["The remaining notes are on the crystal's structure and ground state.", "The gap in r²SCAN is typically 20 to 30% too narrow, by our tests."], "caution": "Some of these results are doubtful; see the notes after them.", "values": {"gap_slope_with_pressure_meV_per_GPa": null, "gap_slope_with_log_volume_eV": null, "least_direct_gap_slope_with_log_volume_eV": null, "hydrostatic_bulk_modulus_GPa": 62.8}, "structure": {"cell": {"a": 10.954, "b": 3.889, "c": 21.321, "beta": 96.06}, "sites": [["Y", "2e", 0.0294, 0.25, 0.4119], ["Y", "2e", 0.7131, 0.25, 0.7149], ["Y", "2e", 0.9149, 0.25, 0.2352], ["In", "2e", 0.2396, 0.25, 0.9413], ["In", "2e", 0.3507, 0.25, 0.6666], ["In", "2e", 0.5446, 0.25, 0.1745], ["In", "2e", 0.6509, 0.25, 0.527], ["In", "2e", 0.8339, 0.25, 0.8859], ["S", "2e", 0.0602, 0.25, 0.8591], ["S", "2e", 0.1347, 0.25, 0.038], ["S", "2e", 0.1647, 0.25, 0.2106], ["S", "2e", 0.2785, 0.25, 0.3875], ["S", "2e", 0.2918, 0.25, 0.7827], ["S", "2e", 0.4215, 0.25, 0.5526], ["S", "2e", 0.4866, 0.25, 0.2903], ["S", "2e", 0.6073, 0.25, 0.8424], ["S", "2e", 0.6206, 0.25, 0.0623], ["S", "2e", 0.7989, 0.25, 0.3491], ["S", "2e", 0.8759, 0.25, 0.5087], ["S", "2e", 0.9633, 0.25, 0.6842]], "relaxed_in": "r²SCAN", "starting_structure": "a calculated one from the Materials Cloud three-dimensional crystals database, as copied in the data set Massive Atomic Diversity"}, "ground_state": {"method": "r²SCAN", "program": "dft", "energy_above_hull_meV_per_atom": 11, "band_gap_eV": 1.97, "magnetic_order": "none"}, "notes_on_the_results": {"notes": ["With 2% less and more volume (steps of 0.02 in ln V), and the shape and atoms relaxed, the pressure changes by +1.32 and −1.19 GPa, which is a bulk modulus of 62.8 GPa. Each 1% of volume changes a by 0.22%, b by 0.32% and c by 0.43%, and the angles too.", "The r²SCAN gap changes by +20 meV when squeezed and by −85 meV when stretched. Those make no single slope. The squeezed side alone gives a dE/d ln V of −1.02 eV and the stretched side −4.27, and neither counts as a result.", "The least direct gap changes by +22 meV when squeezed and by −95 meV when stretched. Those make no single slope. The squeezed side alone gives a dE/d ln V of −1.11 eV and the stretched side −4.77, and neither counts as a result."]}, "run_times": {"this_property": ["r²SCAN relaxation in a fixed cell, 7 runs (40 atoms, 48 k-points): from 31 s (3 steps) to 84 s (6 steps) on 16 vCPUs (AMD EPYC), summing to 6.9 min.", "r²SCAN single point with band energies, 3 runs (40 atoms): from 26 s (12 k-points, bands at 27 k-points) to 33 s (12 k-points, bands at 28 k-points) on 16 vCPUs (AMD EPYC), summing to 85 s.", "Together these used 2.2 vCPU-hours."]}}